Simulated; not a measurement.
{"material": "amorphous SiO₂/largely crystalline HfO₂ with an oxide layer of 50% Ho and 50% Lu", "family": "dipole layers between amorphous silica and largely crystalline hafnia", "design": {"dopant": "Lu", "codopant": "Ho", "share": 50}, "added_cations_1e14_per_cm2": {"Ho": 3.63, "Lu": 3.63}, "method": "Learned potentials made this structure. NEP89 quenched the two films, and PET-MAD relaxed them, and then, with every mass set to 25 u, melted the middle of the stack at 5000 K, held it at 3200 K for 4.5 ps, cooled it to 1400 K in 9 ps and then to 100 K, and relaxed it. r²SCAN in our DFT code at 500 eV (PAW, Γ point, dipole correction) then relaxed it for up to 12 steps, towards 0.12 eV/Å. Atoms tagged 0 stayed where the potentials put them, and those tagged 2 moved as one body. The undoped stacks' and crystalline oxides' values were calculated beforehand in our DFT code, with the same PAW files. A threshold shift is the vacuum step of a blank, which is the same stack with a layer of HfO₂, less this stack's. The learned potential is poor for open 4f shells, so it melted Y in place of Ho, and only the DFT relaxation tells the two apart. There Ho is trivalent, with its 4f electrons held in the core, so their levels are left out of the gap.", "check_against_measurements": "This method missed its check: for six elements, differences between mean shifts were 0.32 V off, where 0.25 was allowed and predicting no change gives 0.44. That supports a large change's direction, and not its size. The other quantities are unchecked. No measured shift was compared for Ho. No measured shift was compared for Lu.", "limits": "There is no silicon channel, gate metal or fixed charge, and the layer was put at the interface by hand. The potentials have no explicit long-range electrostatics. PET-MAD's energies favour large dipoles more than r²SCAN's do, so it probably exaggerates differences between layers. The slab's free faces can set its gap. The melt's height is fixed by an assumed volume for each oxide, which the added thickness mostly repeats.", "note": "This is one small glass. Its step scatters from glass to glass by 0.6 to 1.2 V, depending on the layer, so only the mean of many is a prediction. A state's shares are as our DFT code divides it among the atoms, and another division would give other shares.", "caution": "Some of these results are doubtful; see the notes after them.", "zero_of_the_shifts": "The blank only adds HfO₂ to HfO₂, which should shift nothing, yet its vacuum step lies 0.26 ± 0.05 V from that of the stack with no layer, for an unknown cause. So the zero of these shifts is unsure by about that much, and those from the blank were mostly more negative than the measured ones. This layer's mean shift is negative from the blank and positive from the stack with no layer, so the calculation doesn't show which way it moves a threshold.", "threshold_shift_of_all_cells_V": {"mean": -0.219, "standard_error": 0.072, "cells": 128, "mean_from_the_stack_with_no_layer": 0.046}, "r2SCAN": {"vacuum_step_hafnia_less_silica_eV": -0.457, "slab_gap_eV": 3.823, "highest_filled_state_shares": {"O": 0.9, "Si": 0.01, "Hf": 0.05, "Lu": 0.03, "Ho": 0.0}, "lowest_empty_state_shares": {"O": 0.41, "Si": 0.0, "Hf": 0.58, "Lu": 0.0, "Ho": 0.0}, "threshold_shift_V": -0.339, "largest_force_left_eV_per_angstrom": 0.36, "dopants": {"Ho": {"effective_coordination_number": 4.42, "oxygen_bond_angstrom": 2.203, "share_of_its_oxygens_on_Si": 0.76, "share_of_its_oxygens_on_Hf": 0.12}, "Lu": {"effective_coordination_number": 4.58, "oxygen_bond_angstrom": 2.168, "share_of_its_oxygens_on_Si": 0.53, "share_of_its_oxygens_on_Hf": 0.53}}, "Si_O_Si_bridges": 39, "oxygens_on_one_Si": 18, "O_O_bonds": 0}, "structure_from_the_learned_potentials": {"cell_angstrom": [10.5, 10.5, 29.0], "elements": "O Si O O Si O O O Si O O O Si Si O O Si O O Si Si Si O O O O O O O Si Si O O Si O Si Si O Si O O O O O O O Si O O Si O Si O Si O Si O O O Si O O O Si O O Si Si O O O O O O Hf O O Hf O Hf O Hf O O Hf O O O O O O Hf O O Hf Hf O O Hf O Hf O O O O O O Hf Hf Hf O Hf O Hf Hf O Hf O O O O Hf O O O Hf Hf O O Hf O O O Hf O O Hf O O O Hf O O O O O O Lu Ho Ho Lu O Ho Lu O O O O Lu O Ho O O O", "tags": "11101001111001111000000001101101110011010000100011111010011010010000101122212222121121212211212111112211211111222112112211221221122212111222122111111111111111111111", "positions_angstrom": [[8.837, 6.659, 13.798], [2.04, 7.209, 12.956], [5.952, 6.106, 9.196], [5.727, 4.44, 7.368], [6.07, 8.142, 11.051], [9.86, 3.636, 5.968], [4.069, 10.345, 7.707], [1.237, 4.745, 17.357], [2.262, 1.361, 14.03], [6.809, 3.75, 9.649], [7.575, 7.783, 10.434], [3.89, 1.062, 5.364], [5.192, 7.603, 6.152], [6.005, 0.898, 11.162], [0.822, 5.566, 10.315], [3.185, 5.882, 9.269], [1.688, 6.552, 9.293], [2.062, 2.992, 5.717], [9.553, 6.292, 6.126], [6.739, 4.906, 8.525], [4.602, 10.347, 6.161], [10.162, 10.208, 6.594], [0.714, 2.523, 7.904], [4.682, 3.587, 5.28], [3.867, 2.398, 7.623], [3.477, 0.432, 14.502], [2.121, 1.056, 12.305], [0.279, 1.008, 5.797], [8.977, 2.342, 9.277], [8.561, 8.705, 9.445], [3.622, 2.554, 6.003], [1.744, 8.085, 9.697], [5.116, 1.312, 12.433], [9.027, 7.259, 15.289], [6.201, 0.14, 6.329], [4.479, 6.776, 8.996], [1.566, 4.796, 11.619], [0.635, 1.36, 10.327], [4.22, 1.172, 8.649], [3.059, 1.168, 9.812], [7.399, 4.626, 5.392], [4.439, 8.884, 5.454], [8.222, 4.952, 7.839], [5.248, 6.187, 5.358], [5.537, 1.152, 9.596], [1.017, 6.368, 7.834], [5.783, 4.693, 5.775], [9.318, 7.638, 8.462], [9.987, 4.176, 15.396], [10.268, 4.975, 16.693], [5.687, 10.171, 17.59], [2.099, 1.864, 10.905], [0.791, 0.855, 14.502], [8.778, 4.847, 6.292], [6.091, 9.759, 11.446], [7.301, 9.563, 6.832], [8.658, 9.953, 6.053], [2.688, 2.912, 14.293], [0.347, 4.607, 12.636], [10.303, 7.266, 7.218], [7.424, 1.705, 11.27], [10.142, 0.188, 8.148], [4.367, 7.405, 7.522], [8.005, 2.985, 10.42], [7.586, 9.566, 8.434], [0.325, 8.695, 6.564], [10.347, 1.604, 8.915], [0.586, 2.57, 6.289], [8.694, 4.016, 11.43], [6.732, 8.081, 6.429], [9.56, 9.386, 10.473], [4.774, 7.993, 10.068], [8.643, 9.508, 21.706], [5.143, 6.785, 21.905], [1.644, 8.259, 23.291], [2.657, 5.879, 12.131], [3.385, 1.863, 23.714], [10.39, 0.422, 22.184], [5.136, 4.255, 21.708], [10.39, 5.671, 22.191], [5.923, 8.669, 14.984], [5.145, 8.258, 23.295], [0.177, 3.175, 19.515], [5.883, 7.373, 12.432], [6.891, 0.421, 22.192], [3.154, 0.383, 20.08], [6.889, 1.86, 23.72], [5.788, 7.442, 17.808], [10.393, 9.554, 23.658], [1.641, 6.784, 21.903], [0.176, 1.6, 17.244], [8.648, 3.565, 19.516], [1.64, 1.535, 21.899], [8.336, 8.038, 18.337], [8.637, 3.007, 23.296], [1.886, 9.036, 19.641], [8.305, 1.676, 19.247], [3.295, 6.647, 16.575], [4.811, 3.728, 19.586], [6.925, 4.912, 19.953], [1.638, 3.006, 23.292], [6.896, 9.554, 23.668], [7.396, 3.508, 17.803], [4.945, 4.884, 18.028], [3.393, 7.115, 23.714], [9.042, 8.865, 15.495], [2.815, 3.042, 19.169], [3.94, 6.753, 18.296], [9.843, 0.469, 15.859], [10.103, 7.06, 18.627], [10.39, 1.86, 23.716], [3.391, 5.671, 22.19], [8.642, 6.785, 21.904], [1.305, 1.501, 18.849], [6.797, 1.628, 17.47], [8.64, 1.538, 21.902], [1.572, 4.672, 19.48], [3.441, 5.431, 20.036], [3.395, 9.557, 23.666], [10.394, 7.112, 23.719], [5.795, 2.031, 15.901], [8.76, 10.059, 19.4], [5.148, 9.505, 21.71], [5.141, 1.534, 21.906], [1.751, 6.691, 14.41], [8.644, 8.258, 23.292], [6.89, 5.67, 22.193], [10.331, 5.683, 20.097], [0.59, 7.61, 12.245], [3.39, 0.421, 22.189], [6.881, 4.303, 23.669], [1.647, 9.506, 21.705], [7.006, 4.203, 13.816], [5.137, 3.009, 23.294], [5.388, 1.88, 19.011], [0.019, 0.511, 20.077], [4.997, 10.229, 19.451], [8.632, 4.257, 21.711], [6.895, 7.111, 23.72], [1.638, 4.256, 21.709], [6.902, 8.766, 16.723], [10.383, 4.303, 23.665], [3.386, 4.306, 23.666], [6.889, 10.261, 20.117], [2.279, 3.441, 11.065], [10.184, 6.653, 16.355], [7.589, 6.721, 15.97], [6.255, 6.204, 14.185], [8.934, 3.332, 13.75], [1.111, 9.424, 11.178], [4.675, 9.586, 13.526], [8.577, 1.598, 15.03], [5.107, 2.92, 14.167], [6.973, 5.634, 17.857], [8.23, 10.471, 17.354], [3.862, 8.522, 19.354], [10.328, 8.615, 19.766], [1.637, 10.124, 18.089], [2.638, 5.114, 15.352], [2.924, 8.556, 12.698], [9.453, 6.183, 11.791], [9.214, 5.104, 17.965], [4.593, 5.028, 14.626], [1.697, 7.064, 18.816]]}, "structure_after_r2SCAN": {"cell_angstrom": [10.5, 10.5, 29.0], "elements": "O Si O O Si O O O Si O O O Si Si O O Si O O Si Si Si O O O O O O O Si Si O O Si O Si Si O Si O O O O O O O Si O O Si O Si O Si O Si O O O Si O O O Si O O Si Si O O O O O O Hf O O Hf O Hf O Hf O O Hf O O O O O O Hf O O Hf Hf O O Hf O Hf O O O O O O Hf Hf Hf O Hf O Hf Hf O Hf O O O O Hf O O O Hf Hf O O Hf O O O Hf O O Hf O O O Hf O O O O O O Lu Ho Ho Lu O Ho Lu O O O O Lu O Ho O O O", "tags": "11101001111001111000000001101101110011010000100011111010011010010000101122212222121121212211212111112211211111222112112211221221122212111222122111111111111111111111", "positions_angstrom": [[8.533, 6.548, 13.659], [1.869, 7.164, 12.936], [5.951, 6.1, 9.203], [5.727, 4.44, 7.368], [6.066, 8.14, 10.99], [9.86, 3.636, 5.968], [4.069, 10.345, 7.707], [0.766, 4.628, 17.177], [2.182, 1.23, 14.056], [6.759, 3.707, 9.598], [7.573, 7.755, 10.407], [3.89, 1.062, 5.364], [5.192, 7.603, 6.152], [6.012, 0.889, 11.102], [0.8, 5.52, 10.271], [3.183, 5.886, 9.266], [1.676, 6.546, 9.303], [2.062, 2.992, 5.717], [9.553, 6.292, 6.126], [6.739, 4.906, 8.525], [4.602, 10.347, 6.161], [10.162, 10.208, 6.594], [0.714, 2.523, 7.904], [4.682, 3.587, 5.28], [3.867, 2.398, 7.623], [3.596, 0.554, 14.416], [2.046, 0.974, 12.312], [0.279, 1.008, 5.797], [8.956, 2.328, 9.216], [8.555, 8.703, 9.441], [3.622, 2.554, 6.003], [1.714, 8.075, 9.728], [5.054, 1.305, 12.306], [8.648, 7.165, 15.152], [6.201, 0.14, 6.329], [4.479, 6.776, 8.996], [1.509, 4.759, 11.599], [0.635, 1.369, 10.316], [4.22, 1.172, 8.649], [3.085, 1.173, 9.835], [7.399, 4.626, 5.392], [4.439, 8.884, 5.454], [8.222, 4.952, 7.839], [5.248, 6.187, 5.358], [5.572, 1.146, 9.532], [1.017, 6.368, 7.834], [5.783, 4.693, 5.775], [9.318, 7.638, 8.462], [9.441, 4.048, 15.208], [9.801, 4.808, 16.507], [5.279, 10.157, 17.422], [2.099, 1.829, 10.933], [0.91, 0.418, 14.595], [8.778, 4.847, 6.292], [6.119, 9.755, 11.378], [7.301, 9.563, 6.832], [8.658, 9.953, 6.053], [2.418, 2.807, 14.327], [0.268, 4.565, 12.58], [10.303, 7.266, 7.218], [7.432, 1.692, 11.234], [10.142, 0.188, 8.148], [4.367, 7.405, 7.522], [7.973, 2.958, 10.344], [7.586, 9.566, 8.434], [0.325, 8.695, 6.564], [10.347, 1.604, 8.915], [0.586, 2.57, 6.289], [8.644, 4.017, 11.325], [6.732, 8.081, 6.429], [9.512, 9.44, 10.458], [4.769, 8.033, 10.005], [8.173, 9.461, 21.48], [4.674, 6.738, 21.679], [1.174, 8.212, 23.064], [2.568, 5.885, 12.098], [2.915, 1.816, 23.488], [9.92, 0.376, 21.958], [4.667, 4.208, 21.482], [9.92, 5.624, 21.965], [5.675, 8.711, 14.828], [4.676, 8.211, 23.069], [-0.248, 3.079, 19.359], [5.775, 7.35, 12.328], [6.421, 0.374, 21.966], [2.593, 0.339, 19.799], [6.419, 1.814, 23.494], [5.319, 7.476, 17.644], [9.924, 9.507, 23.432], [1.171, 6.737, 21.677], [-0.233, 1.704, 16.957], [8.225, 3.606, 19.425], [1.17, 1.488, 21.672], [7.874, 7.898, 18.139], [8.168, 2.96, 23.069], [1.322, 9.048, 19.388], [7.988, 1.677, 19.008], [2.839, 6.667, 16.416], [4.463, 3.706, 19.295], [6.507, 5.218, 19.858], [1.168, 2.96, 23.066], [6.427, 9.507, 23.442], [6.515, 3.492, 18.158], [4.437, 4.93, 17.776], [2.923, 7.068, 23.488], [8.748, 8.749, 15.38], [2.395, 3.016, 18.88], [3.457, 6.755, 18.135], [9.713, 0.279, 15.683], [9.652, 6.928, 18.434], [9.92, 1.813, 23.49], [2.921, 5.624, 21.963], [8.172, 6.738, 21.678], [0.85, 1.496, 18.577], [6.415, 1.515, 17.552], [8.17, 1.491, 21.676], [1.163, 4.578, 19.29], [3.01, 5.372, 19.828], [2.926, 9.51, 23.44], [9.925, 7.065, 23.493], [5.999, 2.07, 15.775], [8.345, 9.966, 19.22], [4.679, 9.458, 21.483], [4.671, 1.487, 21.68], [1.452, 6.569, 14.322], [8.174, 8.211, 23.066], [6.42, 5.623, 21.967], [9.804, 5.523, 19.856], [0.447, 7.577, 12.176], [2.92, 0.374, 21.962], [6.411, 4.256, 23.443], [1.177, 9.459, 21.479], [6.67, 4.008, 13.513], [4.668, 2.962, 23.068], [4.778, 1.748, 18.852], [-0.381, 0.388, 19.844], [4.496, 10.185, 19.258], [8.162, 4.21, 21.485], [6.425, 7.064, 23.494], [1.168, 4.209, 21.483], [6.534, 8.751, 16.584], [9.913, 4.256, 23.439], [2.916, 4.259, 23.44], [6.447, 10.3, 19.852], [2.274, 3.408, 11.103], [9.754, 6.492, 16.217], [7.179, 6.642, 15.776], [6.019, 5.971, 13.965], [8.621, 3.15, 13.518], [1.013, 9.398, 11.201], [4.588, 9.587, 13.329], [8.717, 1.215, 14.374], [4.891, 2.756, 14.158], [6.49, 5.681, 17.729], [7.879, 10.391, 17.204], [3.312, 8.534, 19.126], [9.826, 8.482, 19.581], [0.963, 10.041, 17.765], [2.365, 4.999, 15.295], [2.75, 8.524, 12.727], [9.389, 6.114, 11.766], [8.675, 4.876, 17.723], [4.364, 4.874, 14.612], [1.203, 6.995, 18.633]]}, "notes_on_the_results": {"known_limit": "Where our DFT code holds a lanthanide's 4f shell in the core, it uses pslibrary's PAW files with an added f projector. That projector was set by agreement with VASP, so a repeat in VASP isn't wholly independent. "}, "run_times": ["melt and quench of 2 cells with the learned potential PET-MAD, 64 runs (164 atoms): 3,390 to 8,119 s each on 4 vCPUs (AMD EPYC).", "r²SCAN relaxation in our DFT code, 128 runs (164 atoms): 139 to 1,400 s each on 16 vCPUs (AMD EPYC, Intel Xeon).", "HSE06 single point in our DFT code, 4 runs (164 atoms): 642 to 1,086 s each on 16 vCPUs (AMD EPYC, Intel Xeon)."]}